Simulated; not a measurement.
{"formula": "CaZnF4", "space_group": "I4_1/a", "property": "point defect", "of": {"defect": "interstitial Zn"}, "method": {"name": "r²SCAN supercell at one k-point, searched from several starting structures in PBEsol, corrected for its size, and set against HSE06's band edges", "program": "VASP 6.6.1, with our DFT code for the band edges and the permittivity, and pydefect 0.10.1 for the correction", "known_error": "This sort of defect wasn't checked systematically, but donors' levels deeper than 0.1 eV were 0.4 eV from measured ones on average, and anion vacancies' 0.6 eV; formation energies were 0.5 eV off for Schottky and Frenkel pairs, nearly all in halides, and a like calculation of neutral oxygen vacancies was 0.8 eV off."}, "notes": ["Charges from +2 to −2 were calculated, in a supercell of 60 atoms whose images lie 10.0 Å apart. There, at one mean-value k-point, away from Γ, VASP relaxed eleven defect structures with PBEsol, and then, with r²SCAN, the best at each charge that the defect held. A relaxation stops, often at its first step in the second functional, once it is predicted to gain under 4 meV more in the first or 8 meV in the second, and that gain is counted. One that runs out of steps may have up to 50 meV left. The size correction (after Kumagai and Oba) uses a static permittivity of 10.9 to 13.0 by axis.", "Each charge's spin was chosen at a k-point that splits degenerate levels, and in PBEsol unless another came close there, so a higher one may be the true one. Only its likeliest places were calculated, so a lower one may have been missed. Only the nearest neighbours are listed, so longer bonds may be left out.", "The remaining notes are on the crystal's structure and ground state.", "The gap of a halide in r²SCAN is typically 25 to 35% too narrow, by our tests."], "caution": "Some of these results are doubtful; see the notes after them.", "values": {"stable_charges": null, "transition_levels": null, "formation_energy_with_fermi_level_at_valence_band_top_eV": null, "formation_energy_with_fermi_level_in_mid_gap_eV": null}, "structure": {"origin_choice": 2, "cell": {"a": 5.256, "c": 10.988}, "sites": [["Ca", "4a", 0, 0.25, 0.125], ["Zn", "4b", 0, 0.25, 0.625], ["F", "16f", 0.1795, 0.0095, 0.2857]], "relaxed_in": "r²SCAN", "starting_structure": "a measured one from the Crystallography Open Database"}, "ground_state": {"method": "r²SCAN", "program": "our DFT code", "energy_above_hull_meV_per_atom": 13, "magnetic_order": "none"}, "notes_on_the_results": {"notes": ["The band edges are HSE06's, by our DFT code, 7.8 eV apart. Aligned by the mean electrostatic potential, HSE06's valence-band top lies 1.22 eV below r²SCAN's, and its conduction-band bottom 0.50 eV above r²SCAN's, whose gap is 6.03 eV with the supercell's settings. Unless it is said below, a deep level stays put while those edges move, so its depth changes by that edge's shift.", "The defect's levels aren't settled, since at a charge of −2 the whole cell rearranged. Started from the same rearrangement, the perfect supercell gains nothing that matters in PBEsol, so the rearrangement is the defect's own, and reaches too far for this cell.", "The study goes on without counting those runs of the defect, so none of the numbers below is settled. As the Fermi level rises through the gap, the defect's charge goes from +2 to 0, then −2. (+2/0) lies 5.93 eV above the valence-band top and 1.82 eV below the conduction-band bottom. It takes more than one electron at once (negative U), and there the charge +1 lies 0.73 eV higher. (0/−2) lies 6.70 eV above the valence-band top and 1.05 eV below the conduction-band bottom. It takes more than one electron at once (negative U), and there the charge −1 lies 0.11 eV higher.", "At a charge of +2, it has 6 F at 1.95 to 2.07 Å, and one Zn atom has moved 0.9 Å away from it. At a charge of 0, it has 3 F at 2.06 to 2.15 Å and 2 Zn at 2.38 to 2.51 Å, and 2 F atoms have moved 0.9 to 1.0 Å away from it. At a charge of −2, it has 1 F at 2.02 Å and 2 Zn at 2.29 to 2.32 Å, and 2 F atoms have moved 1.3 to 1.4 Å off their sites.", "Formation energy, not settled: −0.79 eV with the Fermi level in mid-gap (−8.54 eV at the valence-band top and 1.21 eV at the conduction-band bottom), under the conditions of growth that favour the defect most, with a chemical potential, counted from the element at 0 K, of 0.00 eV for Zn, in equilibrium with elemental Zn. Under the conditions that favour it least, it costs 5.59 eV more. Where the energy is below zero, the defect would form until it had moved the Fermi level. These energies put the crystal 13 meV per atom above its competing phases of other formulas, which is within the functional's error, so it is taken as level with them, which narrows the chemical potentials' range or fixes them.", "At a charge of −2 the defect can capture a hole from the valence-band top, which frees 6.59 eV. Its luminescence isn't settled, since its levels aren't, so these numbers are only for information. The atoms then move, by 12.3 amu^½ Å in mass-weighted distance, and give 2.06 eV to phonons, so the emission peaks at 4.53 eV. Of that relaxation, 0.79 eV is the correction for the cell's size, mostly for the ions' polarisation beyond it. The motion and its forces are only those within the cell. By the forces that set off that motion, the phonons' mean energy is 32 meV, and so the Huang–Rhys factor is 64. That makes the band 0.61 eV wide at half its height in the cold, and 0.82 eV at 300 K. The two states' parabolas cross 2.5 eV up, which is the classical barrier to capture without light. Any error in HSE06's gap passes into these energies. This capture is at the level (−1/−2), 6.59 eV above the valence-band top and 1.16 eV below the conduction-band bottom. That isn't among the levels above, since the state at a charge of −1 misses being stable by 0.11 eV where it comes nearest. In that state, with one unpaired electron and 67% of the atoms' spin on three Zn, it has 2 F at 2.06 to 2.37 Å and 2 Zn at 2.32 to 2.39 Å, and 3 F atoms have moved 1.0 to 1.2 Å away from it.", "At a charge of −2 at least one starting structure didn't settle, or rearranged the whole cell, and is left out.", "These further numbers aren't settled. Another state at a charge of −2 isn't counted, since the whole cell rearranged. If it is counted, then by r²SCAN's own states, at +2, +1, 0, −1 and −2, (0/−2) lies 1.23 eV below the conduction-band bottom.", "The remaining notes are on the crystal's structure and ground state.", "Learned potentials relaxed some other structures of this formula and put them higher, and DFT didn't calculate them, so one may still be lower."]}, "run_times": {"this_property": ["Our DFT code, r²SCAN single point (12 atoms, 75 k-points): 7 s on 4 vCPUs (AMD EPYC).", "Our DFT code, HSE06 single point (12 atoms, 32 k-points): 13 s on 16 vCPUs (AMD EPYC).", "Our DFT code, r²SCAN single point with band energies (12 atoms, 128 k-points, bands at 4 k-points): 6 s on 4 vCPUs (AMD EPYC).", "Our DFT code, r²SCAN DFPT Γ-point phonons, permittivity and Born charges with their ground state (12 atoms, 75 k-points, further k-points of its own for the field's response): 14 s on 16 vCPUs (AMD EPYC).", "pydefect, finite-size charge corrections, 16 runs: 2 to 4 s each on 4 vCPUs (Intel Xeon), summing to 34 s.", "Its runs, timed or not, include those on the perfect crystal, and any on an element, but not those behind its hull of competing phases."]}}